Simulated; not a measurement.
{"formula": "Cs2Ge2S5", "space_group": "C2/c", "property": "lattice thermal conductivity", "of": {"temperature_K": 600}, "method": {"name": "the phonons' Boltzmann equation with three-phonon, four-phonon and isotope scattering, and wave-like tunnelling between branches, on forces from r²SCAN+rVV10", "program": "The DFT code, phono3py 4.13 and FourPhonon 1.3, with our own scripts for the force constants", "known_error": "In our tests near 300 K, some in PBEsol, crystals that were too anharmonic for this method or had imaginary modes came out at 0.3 to 4 times the measured value."}, "notes": ["An element's sites are numbered in the order in which the structure lists them.", "Wavevectors q are in the reciprocal axes of the conventional cell.", "The remaining notes are on the crystal's structure and ground state.", "The gap in r²SCAN+rVV10 is typically 20 to 30% too narrow, by our tests."], "caution": "Some of these results are doubtful; see the notes after them.", "values": {"conductivity_W_per_m_K": null}, "structure": {"cell": {"a": 15.642, "b": 15.832, "c": 9.477, "beta": 107.64}, "sites": [["Cs", "8f", 0.1349, 0.0695, 0.1443], ["Cs", "8f", 0.1524, 0.3635, 0.376], ["Ge", "8f", 0.0648, 0.2044, 0.6227], ["Ge", "8f", 0.1069, 0.3693, 0.9009], ["S", "4e", 0, 0.5488, 0.25], ["S", "4e", 0, 0.8817, 0.25], ["S", "8f", 0.0438, 0.2832, 0.0298], ["S", "8f", 0.1149, 0.1307, 0.4778], ["S", "8f", 0.1721, 0.2858, 0.7687], ["S", "8f", 0.2065, 0.443, 0.0524]], "relaxed_in": "r²SCAN+rVV10", "starting_structure": "a measured one from the Crystallography Open Database"}, "ground_state": {"method": "r²SCAN+rVV10", "program": "dft", "energy_above_hull_meV_per_atom": 0, "magnetic_order": "none"}, "notes_on_the_results": {"notes": ["The conductivity isn't settled, since at 600 K the calculated widths of its phonons are on average 8.6% of their frequencies, and we trust this perturbation theory only up to 8%. Without four-phonon scattering, whose calculated rates are unsure once they are so high, the mean width would be 4.7%. The fitted force constants give no imaginary phonon.", "The solution itself came to 0.27 W/(m K), as a mean over directions. That and the figures below may be far off, and count as no values. In our tests, crystals that were too anharmonic mostly came out at 0.4 to 0.9 times their measured conductivities, but CuI at 4 times. The force constants were fitted to the forces in 70 randomly displaced supercells, with Born charges found by perturbation theory with r²SCAN.", "By direction, the solution came to 0.29 W/(m K) along a, 0.27 along b and 0.28 along c, and its principal values are 0.22, 0.27 and 0.32. The lowest lies 33° from the normal to a and b.", "The heat capacity is 1.30 MJ/(m³ K). In displacements as large as classical thermal motion's, the cubic forces are 28% of the harmonic ones. The strongest bonds set that figure, which says little of a loosely held atom. Over all the modes, most of which carry little heat, the phonons' widths are on average 8.6% of their frequencies, and would be 4.7% without four-phonon scattering. Four-phonon collisions make 24% of the scattering of those that carry the heat.", "Half of the heat is carried by phonons below 19 cm⁻¹, and nine tenths below 54, in a spectrum that reaches 473 and whose widest gap runs from 204 to 334. Half is carried by free paths of over 7.2 nm, in modes that hold 0.41% of the heat capacity. Half is carried by phonons that are faster than 1.3 km/s, and half by those that live longer than 4.8 ps. These medians follow whichever modes still carry the heat, so more scattering can raise them.", "By frequency, 55% of the heat is carried below 20 cm⁻¹, and from there, in steps of 10 cm⁻¹, the shares are 23, 7, 4, 4, 2 and 1%, with 4% above 80. By branch, counted from the lowest at each wavevector, the first 6 carry 21, 27, 24, 4, 3 and 1%, and the other 102 together 20%.", "These are the 8 modes with the largest shares of the heat on this mesh of 126 wavevectors, each with its number of equivalent wavevectors, its frequency, speed and lifetime, and their joint share: branch 3 at q = (0, 0, 1/7), ×2, 14 cm⁻¹, 2.8 km/s, 9.2 ps, 5.0%; branch 3 at q = (1/3, 0, −1/7), ×2, 23 cm⁻¹, 2.7 km/s, 5.4 ps, 4.2%; branch 3 at q = (0, 1/3, 0), ×2, 19 cm⁻¹, 2.5 km/s, 5.5 ps, 3.9%; branch 3 at q = (1/3, 0, 0), ×2, 19 cm⁻¹, 2.5 km/s, 5.0 ps, 3.5%; branch 2 at q = (0, 1/3, 1/7), ×4, 14 cm⁻¹, 1.6 km/s, 7.6 ps, 3.3%; branch 2 at q = (1/3, 0, −1/7), ×2, 11 cm⁻¹, 1.4 km/s, 14 ps, 3.1%; branch 3 at q = (0, 1/3, 1/7), ×4, 22 cm⁻¹, 2.1 km/s, 3.9 ps, 3.0%; branch 2 at q = (1/3, 1/3, 0), ×4, 15 cm⁻¹, 1.5 km/s, 7.6 ps, 2.9%. The modes nearest Γ also stand for the longer waves that the mesh misses, so their shares, and those of the lowest frequencies, depend on the mesh. The four-phonon rates are sampled at random, so the lifetime and share of a mode that is scattered mostly that way can be far off.", "It would be 14% higher without four-phonon scattering, the same with one isotope of each element, and the same by relaxation times. Tunnelling between modes gives 60% of it, or 0.16 W/(m K), which is left out of the shares of the heat above. Our own correction for the longest sound waves, which phono3py's mesh samples poorly, gives 8% of the conductivity. In grains of 100 nm, whose walls scatter every phonon, it is 0.26 W/(m K), or 96% as much. That includes 0.16 W/(m K) of tunnelling, which was calculated again with the walls' scattering added to the modes' widths. Of the heat in those grains, tunnelling aside, half is carried below 19 cm⁻¹ and nine tenths below 56, and the lowest three branches carry 69%. With tunnelling, the conductivity within such a grain is 0.28 W/(m K) along a, 0.26 along b and 0.27 along c. Tunnelling isn't calculated again for the mean values without four-phonon scattering and with one isotope of each element, but is held at 0.16 W/(m K).", "By the fitted force constants, the lowest optical mode at Γ is 29 cm⁻¹, with 46% of its kinetic energy on Cs (25% on Cs1 and 21% on Cs2), 28% on Ge (15% on Ge1 and 13% on Ge2) and 26% on S; and the lowest mode of the waves that double the cell, at q = (1/2, 1/2, 0), is 17 cm⁻¹, with 49% of its kinetic energy on Cs (27% on Cs1 and 21% on Cs2), 27% on S and 24% on Ge (14% on Ge1). Under 40 cm⁻¹ the fit can be off by tens of cm⁻¹, and can hide a weak instability. A mode can be low because its atoms are heavy, so these shares needn't show which atom is held most loosely.", "At 600 K its phonons are strongly damped. Heat then also shifts their frequencies, which is left out, and can change the value by a third or more.", "A separate calculation of its harmonic spectrum, by frozen waves, found no imaginary mode at its own wavevectors."]}, "run_times": {"this_property": ["Drawing of randomly displaced supercells: 4 s on 4 vCPUs (Intel Xeon).", "r²SCAN+rVV10 single point, 74 runs: from 12 s (144 atoms, 1 k-point) to 5.4 min (180 atoms, 2×2×2 k-mesh) on 16 vCPUs, summing to 51 min.", "r²SCAN DFPT permittivity and Born charges with their ground state (36 atoms, 18 k-points, further k-points of its own for the field's response): 32 s on 16 vCPUs (AMD EPYC).", "phono3py and FourPhonon, phonon Boltzmann transport with three-phonon scattering and randomly sampled four-phonon processes, after a fit of force constants to given forces (36 atoms, 126 three-phonon q-points): 17 min on 16 vCPUs (AMD EPYC).", "Together these used 18 vCPU-hours."]}}